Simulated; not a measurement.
{"formula": "CaAgIn", "space_group": "Pnma", "property": "orbital make-up of the electronic states", "method": {"name": "r²SCAN, with Löwdin's projections of the states", "program": "our DFT code", "known_error": "In our tests on 61 crystals, our DFT code and VASP agreed within 0.05 eV on a centre and 1 point on a share nine times in ten, but another choice of orbitals often changes a share by 10 to 60% of itself, and typically moves a centre by 0.1 eV, or by 0.3 for an early metal's d and 0.7 for a metal's p."}, "notes": ["Our DFT code projects the states on free atoms' orbitals, made orthogonal by Löwdin's method, and our own script averages over energy, so counts and shares are approximate.", "A shell's centre is the mean energy of the middle 80% of its filled states, over all its element's atoms, and its marks are the means around their 10% and 90% points. Its count includes its share of the bonds, so a formally empty shell has one too.", "Energies are from the Fermi level, and states are counted down to −12 eV, or −17 for In 5s and In 5p. A shell may have gaps between its marks, so its centre is a mean and needn't be a level. Weight in a distant band can pull a mark far out, and the centre too.", "Densities of states are of both spins, and are converged to about 5%, except beside narrow peaks and in dips. Those at the Fermi level are averaged over about 0.1 eV, so beside a steep edge they take in its tail.", "The rest of the states lies in shells that aren't named, such as most elements' outer s, or in no orbital, as between the atoms. Most metals' empty p shells aren't projected on, so their neighbours' counts and shares take in part of that weight.", "The empty d shell of Ca is projected on for the shares, and not for the counts.", "The d shell of Ca is wide enough to take in part of the neighbours' states, so its weight at the Fermi level can be too high.", "These states are calculated without spin–orbit coupling, which would split In 5p."], "values": {"filled_shells": {"Ag 4d": {"electrons_per_atom": 9.8, "centre_eV": -5.2, "lower_mark_eV": -5.6, "upper_mark_eV": -4.7}, "In 5s": {"electrons_per_atom": 1.5, "centre_eV": -5.55, "lower_mark_eV": -7.5, "upper_mark_eV": -1.8}, "In 5p": {"electrons_per_atom": 2.9, "centre_eV": -2.07, "lower_mark_eV": -5.4, "upper_mark_eV": -0.3}}, "states_at_the_fermi_level_per_eV_per_atom": 0.37, "mean_states_per_eV_per_atom_in_ranges_from_the_fermi_level": {"−1.5 to 0 eV": 0.45, "−0.3 to 0 eV": 0.43, "0 to 0.3 eV": 0.4, "0 to 1.5 eV": 0.45}, "shares_at_the_fermi_level_percent": {"In 5p": 50, "Ca 3d": 29, "Ag 4d": 4, "In 5s": 3, "the rest": 15}, "states_at_the_fermi_level_per_eV_per_atom_of_its_element": {"Ca 3d": 0.32, "Ag 4d": 0.041, "In 5s": 0.035, "In 5p": 0.55}}, "structure": {"cell": {"a": 7.427, "b": 4.68, "c": 8.475}, "sites": [["Ca", "4c", 0.0242, 0.25, 0.1862], ["Ag", "4c", 0.2761, 0.25, 0.8781], ["In", "4c", 0.159, 0.25, 0.5609]], "relaxed_in": "r²SCAN", "starting_structure": "a calculated one from the Open Quantum Materials Database"}, "ground_state": {"method": "r²SCAN", "program": "our DFT code", "energy_above_hull_meV_per_atom": 0, "magnetic_order": "none"}, "notes_on_the_results": {"notes": ["Within 1.5 eV of the Fermi level the density of states, per eV and atom and averaged over about 0.1 eV, is highest (0.62) at +1.40 eV. Within 1.5 eV of the Fermi level it is lowest (0.34) at +0.75 eV."]}, "run_times": {"this_property": ["Our DFT code, r²SCAN single point with density of states, 2 runs (12 atoms, 200 k-points, 1,008-point k-mesh for the density of states): 21 to 25 s each on 16 vCPUs (AMD EPYC).", "Of these, the runs added for the analysis of the shells (methods run: r²SCAN) used 6.7 vCPU-minutes.", "Of these, the runs added for the analysis of the Fermi level (methods run: r²SCAN) used 5.6 vCPU-minutes.", "A calculation may also rest on runs that weren't added for it."]}}